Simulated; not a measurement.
{"series": "Loss of Cl from MCl2(PMe3)2 as a radical, in the gas", "what_changes": "the central atom, M", "about": "These values are gathered from the members' own records, and the series may have further members that aren't given here. A pair of members is compared in the methods that have both. The methods disagree on it if two put it in opposite orders, each by more than any stated margin, and it's otherwise too close to tell if one is within that margin. Signs are counted likewise. A percentage is null where the mean size is within the margin. Agreement between methods doesn't show that they're right.", "quantities": [{"quantity": "the reaction's enthalpy at 298 K, in kJ/mol", "methods_and_checks": ["Single points, in Gaussian bases, on PBE0-D3(BJ) structures, with shared vibrational and spin–orbit terms. CCSD(T) is in a triple-zeta basis, with MP2's correction to quadruple zeta. A member may never have been made. The check that follows covers only the members that are marked as within it. On 30 measured transition metals' bond enthalpies (nearly all to F, Cl or methyl, and none of them to Zr or Hf), ωB97M-V is off by a mean of 18 kJ/mol (4.8%), and passes the marks that were set beforehand."], "members": [{"member": "NiCl2(PMe3)2", "note": "It's within the check. In ωB97M-V the triplet of NiCl2(PMe3)2 is only 12 kJ/mol higher, which is too little to be sure of its spin. ", "ωB97M-V": 329.4, "PBE0-D3(BJ)": 324.7, "r²SCAN-D4": 342.1, "ωB97M(2)": 352.5, "CCSD(T)": 338.9}, {"member": "PdCl2(PMe3)2", "ωB97M-V": 364.0, "PBE0-D3(BJ)": 360.7, "r²SCAN-D4": 368.2, "ωB97M(2)": 368.3, "CCSD(T)": 360.9}, {"member": "PtCl2(PMe3)2", "ωB97M-V": 394.5, "PBE0-D3(BJ)": 386.1, "r²SCAN-D4": 380.9, "ωB97M(2)": 394.6, "CCSD(T)": 381.9}], "agreement": {"margin": 4.0, "all methods": {"on_each_member's_sign": {"agree": 3, "disagree": 0}, "on_each_pair's_order": {"agree": 3, "disagree": 0}}, "PBE0-D3(BJ) against ωB97M-V": {"on_each_member's_sign": {"agree": 3, "disagree": 0}, "on_each_pair's_order": {"agree": 3, "disagree": 0}, "mean_difference": -5.47, "mean_absolute_difference_as_percent_of_the_mean_size": 1.5, "mean_absolute_difference_in_changes_between_members_as_percent_of_their_mean_size": 7.8}, "r²SCAN-D4 against ωB97M-V": {"on_each_member's_sign": {"agree": 3, "disagree": 0}, "on_each_pair's_order": {"agree": 3, "disagree": 0}, "mean_difference": 1.1, "mean_absolute_difference_as_percent_of_the_mean_size": 2.8, "mean_absolute_difference_in_changes_between_members_as_percent_of_their_mean_size": 40.4}, "ωB97M(2) against ωB97M-V": {"on_each_member's_sign": {"agree": 3, "disagree": 0}, "on_each_pair's_order": {"agree": 3, "disagree": 0}, "mean_difference": 9.17, "mean_absolute_difference_as_percent_of_the_mean_size": 2.5, "mean_absolute_difference_in_changes_between_members_as_percent_of_their_mean_size": 35.3}, "CCSD(T) against ωB97M-V": {"on_each_member's_sign": {"agree": 3, "disagree": 0}, "on_each_pair's_order": {"agree": 3, "disagree": 0}, "mean_difference": -2.07, "mean_absolute_difference_as_percent_of_the_mean_size": 2.3, "mean_absolute_difference_in_changes_between_members_as_percent_of_their_mean_size": 33.9}}}, {"quantity": "the length of the bond that breaks, in Å", "methods_and_checks": ["Relaxed in PBE0-D3(BJ), in the DFT code. On 33 measured gas-phase bond lengths, PBE0-D3(BJ) is off by a mean of 0.009 Å (0.5%), and passes the marks that were set beforehand."], "members": [{"member": "NiCl2(PMe3)2", "PBE0-D3(BJ)": 2.158}, {"member": "PdCl2(PMe3)2", "PBE0-D3(BJ)": 2.303}, {"member": "PtCl2(PMe3)2", "PBE0-D3(BJ)": 2.309}]}]}